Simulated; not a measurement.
{"formula": "C7H9NO3", "space_group": "P2_12_12_1", "property": "refractive index and optical absorption", "method": {"name": "r²SCAN+rVV10 by independent particles, moved to HSE06's gap, without excitons, local fields, phonons or spin–orbit coupling", "program": "dft", "known_error": "In our tests on three crystals of molecules or rare-gas atoms the refractive index was 6 to 9% too high, partly because their relaxed cells are denser than the measured ones."}, "notes": ["The onsets rest on HSE06's gap, which is too narrow in such crystals, and leave out excitons, which lower a real edge and so take back much of that error, or reverse it. In our two tests, that gap lay 0.3 and 0.4 eV above the measured edge of absorption.", "Coordinates of k are in the reciprocal axes of the conventional cell.", "The remaining notes are on the crystal's structure and ground state.", "In a crystal of molecules, the gap in r²SCAN+rVV10 was typically 35 to 45% narrower than by G₀W₀ in our tests."], "values": {"refractive_index_at_long_wavelengths": 1.66, "electronic_permittivity": 2.76, "refractive_index_at_589_nm": 1.69, "refractive_index_at_589_nm_by_polarisation": {"along a": 1.72, "along b": 1.67, "along c": 1.68}, "birefringence_at_long_wavelengths": 0.053, "birefringence_at_589_nm": 0.057, "abbe_number": 35, "onset_of_direct_absorption_at_1_per_μm_eV": 4.03, "onset_above_band_gap_eV": 0.01, "onset_of_direct_absorption_at_10_per_μm_eV": 4.08, "direct_absorption_at_589_nm_per_μm": 0, "efficiency_of_an_ideal_solar_cell_0.5_μm_thick_by_direct_absorption_percent": 0.0}, "structure": {"cell": {"a": 5.399, "b": 9.701, "c": 13.161}, "sites": [["C", "4a", 0.0492, 0.1442, 0.0794], ["C", "4a", 0.0925, 0.998, 0.7164], ["C", "4a", 0.0926, 0.841, 0.7063], ["C", "4a", 0.0915, 0.0142, 0.5216], ["C", "4a", 0.1388, 0.0038, 0.0528], ["C", "4a", 0.1572, 0.2141, 0.171], ["C", "4a", 0.1825, 0.0693, 0.6214], ["H", "4a", 0.0341, 0.4279, 0.9839], ["H", "4a", 0.0102, 0.9423, 0.0087], ["H", "4a", 0.0515, 0.3077, 0.8465], ["H", "4a", 0.0476, 0.7962, 0.7799], ["H", "4a", 0.0184, 0.1983, 0.2312], ["H", "4a", 0.0934, 0.5346, 0.7648], ["H", "4a", 0.1625, 0.3247, 0.1557], ["H", "4a", 0.2054, 0.1803, 0.6238], ["H", "4a", 0.2135, 0.0297, 0.7792], ["O", "4a", 0.1245, 0.6939, 0.4671], ["O", "4a", 0.1326, 0.5912, 0.1144], ["O", "4a", 0.1809, 0.215, 0.4336], ["N", "4a", 0.0457, 0.1141, 0.4415]], "relaxed_in": "r²SCAN+rVV10", "starting_structure": "a measured one from the Crystallography Open Database"}, "ground_state": {"method": "r²SCAN+rVV10", "program": "dft", "energy_above_hull_meV_per_atom": 371, "magnetic_order": "none"}, "notes_on_the_results": {"notes": ["Every transition is moved up by 1.32 eV, which makes the least direct gap 4.03 eV, as in HSE06. That is also its band gap, to within 0.02 eV.", "The transition across r²SCAN+rVV10's least direct gap, at a point near k = (0.4, 0, 0), is weak: its Kane energy 2|p|²/m is 0.05 eV, as a mean over polarisations (0.04 along a, 0.05 along b and 0.05 along c). That is summed over the 2 transitions within about 0.03 eV of the lowest. The first transition at that point whose mean Kane energy is 1 eV or more lies 1.86 eV higher. But absorption is strong just above that gap, so the transition across the least direct gap doesn't describe the edge.", "Up to 11 eV, the mean ε₂, smoothed by 0.1 eV, has 8 peaks, of which the lowest in energy and the most prominent are 0.68 at 4.1 eV, 2.5 at 5.9 eV, 2.7 at 6.3 eV and 1.8 at 6.8 eV.", "The remaining notes are on the crystal's structure and ground state.", "Its volume ends 6% smaller than in the measured structure from which it began. The calculation leaves out thermal and zero-point expansion."]}, "run_times": {"this_property": ["HSE06 single point with band energies (80 atoms, 20 k-points, bands at 7 k-points): 80 s on 32 vCPUs (Intel Xeon).", "r²SCAN+rVV10 single point with independent-particle optics (80 atoms, 36 k-points, 18-point k-mesh for the optics, 298 bands, k·p interpolation between the k-points): 46 s on 16 vCPUs (AMD EPYC).", "r²SCAN+rVV10 single point with independent-particle optics (80 atoms, 36 k-points, 1 k-point for the optics, 108 empty bands): 76 s on 16 vCPUs (Intel Xeon).", "Together these used 75 vCPU-minutes."]}}